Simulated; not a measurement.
{"material": "amorphous La₀.₆Zr₀.₄O₁.₇ on SiGe₃", "family": "amorphous insulators on silicon, germanium and other cubic channels", "design": {"channel": "SiGe3", "host": "La", "guest": "Zr", "share": 0.4, "nitrogen": 0}, "what": "band alignment of amorphous La₀.₆Zr₀.₄O₁.₇ and SiGe₃(001), as the mean of 10 stacks", "method": "A stack is periodic, with two abrupt interfaces on SiGe₃(001), and has no native oxide, interlayer, hydrogen or fixed charge. The insulator has just enough extra anions to take the electrons of the faces' cut bonds. The channel is an unstrained, ordered cell of eight atoms, and not a random alloy. The insulator was melted and quenched between the faces by the learned potential PET-MAD, with every mass set to 25 u, under restraints that keep the channel whole, its back bonds free of anions, the anions apart and the film unpolarised. Then r²SCAN relaxed it for up to about eight steps at one k-point, with the channel's inner planes held, and lined up the two sides by the potentials at their atoms. The insulator's edges are medians over 6 cells of the glass alone, which PET-MAD quenched and r²SCAN relaxed. They are from PBE0 with 1/ε∞ of exact exchange, in one snapshot of PET-MAD's zero-point and 300 K vibrations. The channel's edges are HSE06's at r²SCAN's lattice, with the valence edge raised as spin–orbit coupling raises r²SCAN's. The code is our DFT code, but for the channel's lattice and spin–orbit shift and the glass's ε∞, which are VASP's. The optical permittivity is from r²SCAN in VASP.", "check_against_measurements": {"summary": "This method failed its check, against internal photoemission from one group on 12 channels and photoemission from seven groups on silicon. Between channels, a change in the insulator's conduction edge over the channel's valence edge was 0.68 eV off (root mean square), where 0.5 was allowed and predicting no change gives 0.70. A change of insulator was 0.69 eV off for electrons, against 0.64, and 0.87 for holes, against 0.92. Without silica, both were about twice as far off as predicting no change. Against internal photoemission, the conduction edges of insulators other than silica lay 0.5 eV too low on silicon, on average, and 0.5 eV too high on germanium. Barriers for holes were 0.7 eV too high on average, and Al₂O₃'s and HfO₂'s on silicon 0.9 to 2.3 eV too high. Nine of the alloy channels weren't compared, SiGe among them. The channel's gap, which the barrier for electrons subtracts, is unchecked, as are the density, the permittivity and the bonds.", "properties": {}}, "caveats": ["The potential feels no long-range field, and it sets where the ions near the interface end up, and so the interface's dipole. Melting eight pairs again in r²SCAN moved their mean barriers by up to 0.7 eV, and the standard errors leave that out.", "A stack has a gap if r²SCAN gives it over 0.3 eV at its one k-point. The others are averaged in, and the mean is unsound if they are the majority.", "By our own rule, a cell is partly crystallised if its cations' strongest Bragg peak is over half a perfect crystal's. Glassy ones have 0.15 to 0.4 of it, and some lie between.", "The hybrid's gaps of these glasses can miss those of real films by about 2 eV either way. Silica's is 9.9 eV against a measured 8.9 (Afanas'ev and Stesmans, 2000)."], "percent_of_stacks_with_a_gap": 100.0, "channel_gap_ev": 0.817, "values": {"electron_barrier_ev": 2.551, "hole_barrier_ev": 2.181, "insulator_gap_ev": 5.549, "density_g_cm3": 5.717, "optical_permittivity": 4.247}, "standard_errors_of_sampling": {"electron_barrier_ev": 0.1, "hole_barrier_ev": 0.098, "insulator_gap_ev": 0.046, "density_g_cm3": 0.025, "optical_permittivity": 0.032}, "standard_deviation_between_stacks_ev": 0.3, "with_the_glass_edges_from": {"r2scan": {"electron_barrier_ev": 2.002, "hole_barrier_ev": 1.314}, "hse06": {"electron_barrier_ev": 2.345, "hole_barrier_ev": 1.991}, "dielectric_dependent_pbe0_at_rest": {"electron_barrier_ev": 2.654, "hole_barrier_ev": 2.3}}, "partly_crystallised_but_counted_with_the_rest": {"stacks": "0 of 10", "cells_of_the_glass": "0 of 6"}, "definitions": "The barrier for holes is the channel's valence edge less the insulator's, and that for electrons is the insulator's conduction edge less the channel's. By our own rule, the glass's valence edge passes over one filled level for every 20 anions, which in oxides usually puts it 0.2 to 0.7 eV under the highest, and with nitrogen can put it further. Its conduction edge passes over up to as many empty levels that are spread over fewer than ten atoms.", "run_times": ["r²SCAN and HSE06 on the channel's crystal in our DFT code (8 atoms): 227 s on 16 vCPUs (AMD EPYC).", "melt, quench and vibrations of the glass with PET-MAD, 6 runs (100 atoms): 2,197 to 2,716 s each on 4 vCPUs (AMD EPYC).", "r²SCAN relaxation of the glass in our DFT code, 6 runs (100 atoms): 167 to 1,066 s each on 16 vCPUs (AMD EPYC, Intel Xeon).", "levels of the glass in our DFT code, once with HSE06 and twice with dielectric-dependent PBE0, 6 runs (100 atoms): 274 to 711 s each on 16 vCPUs (AMD EPYC, Intel Xeon).", "melt and quench of the insulator on the channel with PET-MAD, 10 runs (212 atoms): 461 to 1,265 s each on 16 vCPUs (AMD EPYC, Intel Xeon).", "r²SCAN relaxation of the stack in our DFT code, 10 runs (212 atoms): 205 to 737 s each on 16 vCPUs (AMD EPYC, Intel Xeon)."]}